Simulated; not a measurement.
{"formula": "CsTeSe3", "space_group": "P2_1/c", "property": "Bader charges", "method": {"name": "r²SCAN+rVV10, with Bader's analysis of the density", "program": "our DFT code", "known_error": "In our tests on over 100 crystals, our DFT code's and VASP's mean charges of an element differed by 0.01 e in the median, and by about 0.3 e at most, in perchlorates, where our DFT code's match a calculation with all the electrons."}, "notes": ["Sites are numbered by element in the order of the structure's list, and are given only where an element's atoms differ by 0.05 e or more.", "A Bader charge is not an oxidation state: in a salt it's usually smaller, and in an alloy it also counts how the atoms share the space.", "Our own script averages the atoms' charges, and gives any maximum of the density on a bond between two like atoms of a non-metal or metalloid to those atoms.", "The values leave out spin–orbit coupling.", "The remaining notes are on the crystal's structure and ground state.", "Without spin–orbit coupling, a narrow gap in r²SCAN+rVV10 of a compound of Sb, Te, Hg or Tl can be too wide as well as too narrow."], "structure": {"cell": {"a": 7.44, "b": 6.756, "c": 13.426, "beta": 95.66}, "sites": [["Cs", "4e", 0.1384, 0.1104, 0.3568], ["Te", "4e", 0.3762, 0.5663, 0.6246], ["Se", "4e", 0.1151, 0.5975, 0.4678], ["Se", "4e", 0.3469, 0.0059, 0.7095], ["Se", "4e", 0.4528, 0.1982, 0.5798]], "relaxed_in": "r²SCAN+rVV10", "starting_structure": "a calculated one from the Materials Project"}, "values": {"mean_charges_e": {"Cs": 0.8, "Te": 0.36, "Se": -0.39}, "charges_of_unlike_sites_e": {"Se1": -0.43, "Se2": -0.44, "Se3": -0.29}, "mean_basin_volumes_Å3": {"Cs": 38.8, "Te": 32.3, "Se": 32.3}}, "ground_state": {"method": "r²SCAN+rVV10", "program": "our DFT code", "energy_above_hull_meV_per_atom": 0, "magnetic_order": "none"}, "run_times": {"this_property": ["Our DFT code, r²SCAN+rVV10 single point with Bader charges (20 atoms, 60 k-points): 26 s on 16 vCPUs (AMD EPYC)."]}}